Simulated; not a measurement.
{"material": "amorphous Hf₉₃Si₇ oxide", "nominal_atomic_percent": {"Hf": 31.0, "O": 66.67, "Si": 2.33}, "how_its_cells_were_made": "The learned potential PET-MAD-S 1.6 cooled 6 melts of about 100 atoms (starting temperature 4300 to 4500 K) at 96 to 98 K/ps, with its pressure corrected to DFT's, to 45% of their starting temperature, and then to 300 K in a few ps. VASP, in r²SCAN+rVV10 without spin, then relaxed each glass's atoms and volume at 0 K. Springs kept the hot anions from pairing. So fast a quench leaves more disorder than a real glass has, and the composition may really crystallise or unmix.", "cell": "Number 5 of 6. One cell's values scatter about the glass's.", "atoms_in_the_cell": {"Hf": 31, "O": 68, "Si": 3}, "structure": {"method": "A learned potential's quench, last relaxed in r²SCAN+rVV10 by our DFT code.", "cubic_cell_side_angstrom": 10.77, "positions_angstrom": {"Hf": [[8.83, 4.0, 2.69], [8.2, 1.32, 9.97], [8.54, 6.0, 9.31], [7.41, 8.42, 6.57], [5.32, 6.28, 8.28], [6.56, 6.1, 1.29], [9.08, 0.72, 6.6], [0.35, 9.29, 5.08], [6.38, 0.87, 4.75], [9.18, 0.56, 2.83], [10.02, 6.25, 4.71], [0.75, 5.44, 1.12], [9.2, 7.7, 1.94], [6.11, 9.79, 1.93], [6.14, 2.35, 1.5], [5.35, 2.11, 8.72], [0.63, 9.65, 0.64], [2.26, 6.11, 6.01], [3.24, 7.74, 0.54], [2.89, 0.5, 6.33], [1.18, 3.21, 4.3], [7.47, 3.56, 6.53], [2.98, 0.12, 2.91], [10.45, 3.38, 8.1], [6.83, 6.04, 4.69], [4.99, 9.52, 9.19], [4.37, 3.67, 6.29], [0.37, 2.04, 0.79], [3.58, 5.34, 2.82], [2.07, 8.74, 8.22], [4.1, 8.54, 4.85]], "O": [[3.18, 8.04, 6.56], [10.57, 5.44, 9.65], [7.08, 8.08, 1.63], [4.46, 9.31, 3.0], [0.66, 7.37, 5.65], [8.47, 7.23, 5.43], [8.15, 2.11, 7.92], [10.38, 5.67, 2.85], [9.58, 9.3, 6.75], [8.91, 10.54, 8.75], [3.28, 6.76, 4.36], [0.14, 7.53, 0.89], [4.59, 6.29, 0.97], [10.23, 2.6, 3.42], [6.2, 0.34, 8.97], [6.8, 0.52, 0.78], [3.82, 5.44, 7.16], [10.12, 3.93, 1.15], [1.82, 3.54, 0.18], [3.56, 10.29, 8.07], [8.06, 1.96, 5.38], [0.15, 8.82, 9.16], [5.53, 5.85, 3.17], [6.76, 6.18, 6.89], [2.54, 1.58, 1.54], [7.27, 10.38, 6.13], [8.59, 6.3, 0.48], [2.3, 6.56, 1.99], [4.3, 3.57, 1.63], [5.98, 4.25, 5.21], [9.92, 0.11, 4.74], [4.87, 9.18, 0.37], [2.24, 9.72, 4.49], [1.49, 4.25, 8.17], [8.58, 7.83, 8.49], [7.51, 2.18, 3.01], [10.67, 2.05, 6.69], [0.61, 4.82, 5.46], [10.12, 8.19, 3.68], [9.11, 1.55, 1.04], [9.36, 9.65, 1.45], [7.13, 4.16, 1.54], [2.14, 6.07, 10.33], [2.3, 9.11, 10.15], [0.45, 0.39, 2.24], [2.31, 9.37, 1.76], [9.97, 2.47, 9.72], [6.04, 8.3, 8.04], [5.74, 4.0, 7.95], [5.78, 2.07, 6.4], [4.54, 10.62, 5.37], [8.54, 4.62, 4.92], [6.57, 5.92, 9.83], [8.86, 4.62, 7.78], [3.46, 2.17, 7.33], [7.41, 10.35, 3.45], [4.09, 2.17, 10.25], [2.35, 1.56, 4.57], [0.67, 0.54, 10.36], [1.28, 10.11, 6.86], [3.07, 4.29, 4.88], [8.02, 6.14, 3.0], [3.97, 7.6, 9.19], [6.71, 2.67, 10.2], [1.78, 4.15, 2.67], [1.47, 6.77, 7.92], [5.06, 1.02, 2.85], [5.99, 7.95, 5.12]], "Si": [[3.19, 2.8, 0.67], [9.59, 9.12, 8.39], [1.31, 5.62, 9.03]]}}, "density": {"method": "The volume that VASP's r²SCAN+rVV10 gave after the learned potential's quench.", "known_error": "It was 4% from the measured density (root mean square) in 45 oxide glasses and dense films.", "g_per_cm3": 8.91}, "thermal_conductivity": {"method": "Calculated by the harmonic theory of Allen and Feldman, in r²SCAN+rVV10 without spin, by our plane-wave PAW DFT code. That relaxed the cell's atoms again at its volume, to 0.003 eV/Å, and found its force constants by perturbation theory, at 500 eV and Γ. They were interpolated to 4×4×4 wavevectors, with the long-ranged forces of the Born charges. A mode's diffusivity sums its couplings to the others by the heat flux, and we gave that sum's delta function a Gaussian's standard deviation of 1.1 meV, which is four spacings of the lower half of the modes. The modes have Bose–Einstein statistics, and the structure is frozen at every temperature. Anharmonicity, the long free paths of sound waves, any electrons' heat and a film's interfaces are left out.", "known_error": "It usually reads low, and it failed its check on films. For about 55 bulk oxide glasses at room temperature, it gave a median 0.8 of the measured value, and 0.65 to 1.1 for eight in ten. About a quarter of those were measured as diffusivities, which we multiplied by our own heat capacities. For 19 oxide and nitride films the median was 0.8 too, but that range was 0.5 to 1.6, and it predicted the changes between one laboratory's films no better than assuming none. In–Zn and In–Ga–Zn oxides read 0.45 to 0.75, and no oxide of Hf or Zr could be checked. Other temperatures are nearly unchecked, and the cold values can be much lower still, as Si₃N₄'s was at 100 K.", "at_300_k_w_per_m_k": 0.817, "along_x_y_and_z_at_300_k_w_per_m_k": [0.823, 0.833, 0.795], "by_temperature_w_per_m_k": {"100 K": 0.407, "150 K": 0.559, "200 K": 0.674, "250 K": 0.757, "300 K": 0.817, "400 K": 0.892, "500 K": 0.933, "600 K": 0.959}}, "dielectric_response": {"method": "Perturbation theory in r²SCAN+rVV10 by our DFT code, on a shifted 2×2×2 mesh, with the ions' part from the harmonic modes at Γ. One soft mode can dominate that part in a cell.", "known_error": "These weren't themselves checked against measurements. In 356 oxide cells both constants were a median 2% above those of a method in VASP, whose static constant erred by about 25% against measured oxides. That one was 1.6 to 1.8 times too high for five of nine films with much La or Zr, and only 0.4 to 0.6 of the four highest measured constants, those of Nb₂O₅, SrTa₂O₆, LaLuO₃ and a bismuth borate.", "electronic_dielectric_constant": 4.22, "static_dielectric_constant": 18.5, "mean_born_charges_e": {"Hf": 4.95, "O": -2.41, "Si": 3.54}}, "run_times": ["r²SCAN+rVV10 relaxation, perturbation theory with a field and Allen–Feldman sums in our DFT code (102 atoms): 848 s on 16 vCPUs (AMD EPYC)."]}